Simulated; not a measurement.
{"formula": "CsRb2Cl3", "space_group": "Immm", "property": "band gap", "method": {"name": "HSE06, without phonons or spin–orbit coupling, but for the values that name the coupling", "program": "dft"}, "notes": ["Coordinates of k are in the reciprocal axes of the conventional cell."], "structure": {"cell": {"a": 4.7, "b": 6.697, "c": 14.202}, "sites": [["Cs", "2a", 0, 0, 0], ["Rb", "4i", 0, 0, 0.3348], ["Cl", "2d", 0.5, 0, 0.5], ["Cl", "4j", 0.5, 0, 0.1765]], "relaxed_in": "r²SCAN+rVV10", "starting_structure": "a calculated one from the Alexandria database"}, "values": {"band_gap_eV": 6.24, "gap_type": "indirect, but nearly direct", "valence_top_at": "zone-boundary point k = (0.5, 0, 0.5)", "conduction_bottom_at": "Γ", "least_direct_gap_eV": 6.27, "least_direct_gap_at": "Γ", "band_gap_with_spin_orbit_eV": 6.21}, "ground_state": {"method": "r²SCAN+rVV10", "program": "dft", "energy_above_hull_meV_per_atom": 23, "band_gap_eV": 5.42, "magnetic_order": "none"}, "notes_on_the_results": {"notes": ["The gap with spin–orbit coupling is HSE06's, less the 0.03 eV that the coupling takes from the gap in r²SCAN on this structure."], "on_the_method": {"known_error": "In our tests on 19 halides to which it gave over 6 eV, HSE06 was 2 eV narrower than the measured gap on average."}}, "run_times": {"this_property": ["HSE06 single point with band energies (6 atoms, 32 k-points, bands at 3 k-points): 13 s on 16 vCPUs (Intel Xeon).", "r²SCAN single point, 2 runs (6 atoms): 9 s (200 k-points) and 18 s (48 k-points) on 4 vCPUs (Intel Xeon).", "r²SCAN single point with band energies, 2 runs (6 atoms, 48 k-points): 6 s (bands at 9 k-points) and 11 s (bands at 63 k-points) on 4 vCPUs (Intel Xeon).", "r²SCAN+SOC single point with band energies (6 atoms, 48 k-points, with a search for the band edges over many further k-points): 8 s on 16 vCPUs (AMD EPYC).", "Together these used 8.5 vCPU-minutes.", "Of these, the runs added for a study of the band edges with spin–orbit coupling (methods run: r²SCAN, r²SCAN+SOC) used 5.1 vCPU-minutes.", "A calculation may also rest on runs that weren't added for it."]}}